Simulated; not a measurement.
{"formula": "Ba4P2O", "space_group": "Cmce", "property": "band gap under pressure", "method": {"name": "r²SCAN+rVV10, from cells of slightly less and more volume with the shape and atoms relaxed, at 0 K", "program": "dft", "known_error": "In our tests of r²SCAN on nine mostly stiff crystals without moments, the gap's dE/d ln V was on average 1.0 eV from the measured one and its dE/dP 7 meV per GPa, though a soft crystal's error per GPa can be many times that."}, "notes": ["The remaining notes are on the crystal's structure and ground state.", "The gap in r²SCAN+rVV10 is typically 20 to 30% too narrow, by our tests."], "caution": "Some of these results are doubtful; see the notes after them.", "values": {"gap_slope_with_pressure_meV_per_GPa": -35.7, "gap_slope_with_log_volume_eV": 1.58, "least_direct_gap_slope_with_log_volume_eV": 1.58, "hydrostatic_bulk_modulus_GPa": 44.2}, "structure": {"cell": {"a": 7.13, "b": 16.552, "c": 7.447}, "sites": [["Ba", "8e", 0.25, 0.0178, 0.25], ["Ba", "8f", 0, 0.1763, 0.9414], ["P", "8f", 0, 0.1351, 0.5214], ["O", "4a", 0, 0, 0]], "relaxed_in": "r²SCAN+rVV10", "starting_structure": "a calculated one from the Materials Project"}, "ground_state": {"method": "r²SCAN+rVV10", "program": "dft", "energy_above_hull_meV_per_atom": 0, "band_gap_eV": 1.2, "magnetic_order": "none"}, "notes_on_the_results": {"notes": ["With 2% less and more volume (steps of 0.02 in ln V), and the shape and atoms relaxed, the pressure changes by +0.92 and −0.85 GPa, which is a bulk modulus of 44.2 GPa. Each 1% of volume changes a by 0.36%, b by 0.33% and c by 0.30%.", "The r²SCAN+rVV10 gap changes by −32 meV when squeezed and by +31 meV when stretched, so dE/d ln V is 1.58 eV and dE/dP is −35.7 meV per GPa.", "The gap stays direct, so the least direct gap has nearly the same slope.", "Its elastic constants didn't settle whether the structure is mechanically stable, and these results are for it with its symmetry kept."]}, "run_times": {"this_property": ["r²SCAN+rVV10 relaxation in a fixed cell, 6 runs (14 atoms, 96 k-points): from 6 s (1 step) to 18 s (4 steps) on 16 vCPUs (AMD EPYC), summing to 68 s.", "r²SCAN+rVV10 single point with band energies, 3 runs (14 atoms, 24 k-points, bands at 30 k-points): 7 to 9 s each on 16 vCPUs (AMD EPYC), summing to 24 s.", "Together these used 25 vCPU-minutes."]}}